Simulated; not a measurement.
{"formula": "Ge0.625Pd0.375S", "space_group": "Fm-3m", "property": "random alloy", "of": {"alloy": "Ge1-xPdxS", "x": 0.375}, "method": {"name": "r²SCAN+rVV10 on a special quasirandom cell of 64 atoms, at 0 K and without the entropy of mixing", "program": "The DFT code, and icet 4.0 for the arrangement", "known_error": "We have no test on such alloys, and in our tests on eight alloys of two metals, the mixing energy missed the measured or fitted one by 17 meV per atom on average, and by 48 in Cu–Au."}, "notes": ["The distances are means over each shared site's 6 nearest atoms."], "caution": "Some of these results are doubtful; see the notes after them.", "structure": {"cell": {"a": 5.161}, "sites": [[{"Ge": 0.625, "Pd": 0.375}, "4a", 0, 0, 0], ["S", "4b", 0.5, 0.5, 0.5]], "relaxed_in": "r²SCAN+rVV10", "starting_structure": "one between the relaxed GeS and PdS, both begun in the structure of GeS, which is a measured one from the Crystallography Open Database"}, "values": {"mixing_energy_meV_per_atom": 54.7, "interaction_parameter_eV_per_shared_site": 0.467, "formation_energy_eV_per_atom": -0.218, "net_spin_moment_μB_per_atom": 0.0, "density_g_per_cm3": 5.67, "volume_Å3_per_atom": 17.19, "volume_above_vegards_law_percent": -9.5, "mean_nearest_neighbour_distances_Å": {"Ge–S": 2.59, "Pd–S": 2.56}}, "ground_state": {"method": "r²SCAN+rVV10", "program": "dft", "energy_above_hull_meV_per_atom": 238}, "notes_on_the_results": {"notes": ["The cell has no gap in r²SCAN+rVV10, so HSE06 wasn't run.", "PdS relaxes far from this structure, into space group Fm-3m, and the mixing energy and Vegard's law are taken from that form.", "Among measured and predicted phases the hull is of PdGeS (Pca2_1), GeS2 (I-42d) and PdGeS3 (C2/m), and lies 183 meV per atom below those end members.", "The mixing energy takes the end members on the cell's own k-points, and would be 54.3 meV per atom with them on their usual meshes. In our tests on small cells of metals, the k-points left errors of up to 4 meV per atom in the mixing energy.", "Neither end member was found to have moments, and the cell was started with parallel spins on Pd. Another cell, which was started without spin, gave a mixing energy of 54.7 meV per atom, at x = 0.375. No other start was tried, so a lower state may exist.", "The cell ended with next to no moment.", "The structure is the supercell's average, in GeS's symmetry, and the atoms lie up to 0.18 Å from its sites. A learned potential took the relaxation's first steps, and DFT finished it.", "The formation energy is relative to diamond Ge, fcc Pd (ferromagnetic in r²SCAN+rVV10, unlike the real metal; the moments lower that metal by about 10 meV per Pd atom) and orthorhombic S₈."]}, "run_times": {"this_property": ["r²SCAN+rVV10 single point (8 atoms, 60 k-points, spin-polarised): 9 s on 4 vCPUs (Intel Xeon 6975P-C).", "r²SCAN+rVV10 relaxation, 2 runs (8 atoms): 16 s (60 k-points, 9 steps) and 24 s (240 k-points, 7 steps) on 4 vCPUs (Intel Xeon 6975P-C).", "r²SCAN+rVV10 single point with band energies, 2 runs (8 atoms, 60 k-points): 5 s (bands at 14 k-points) and 10 s (bands at 100 k-points) on 4 vCPUs (Intel Xeon 6975P-C).", "The learned potential PET-MAD, first guess at the structure, which DFT may not use (8 atoms): 18 s on 4 vCPUs (AMD EPYC).", "r²SCAN+rVV10 single point, 14 runs: from 7 s (8 atoms, 270 k-points, light settings) to 19 s (8 atoms, 270 k-points, spin-polarised, light settings) on 4 vCPUs (AMD EPYC), summing to 3.1 min.", "r²SCAN+rVV10 single point, 9 runs: from 7 s (8 atoms, 270 k-points, spin-polarised, light settings) to 3.0 min (64 atoms, 96 k-points) on 16 vCPUs (AMD EPYC), summing to 7.1 min.", "r²SCAN+rVV10 relaxation, 9 runs: from 10 s (8 atoms, 294 k-points, 5 steps) to 9.2 min (64 atoms, 36 k-points, spin-polarised, 7 steps) on 16 vCPUs (AMD EPYC), summing to 23 min.", "r²SCAN+rVV10 relaxation (8 atoms, 120 k-points, 4 steps): 13 s on 4 vCPUs (AMD EPYC).", "r²SCAN+rVV10 single point with band energies (2 atoms, 11×11×11 k-mesh, bands at 1,028 k-points): 11 s on 4 vCPUs (AMD EPYC).", "The learned potential PET-OMat, relaxations of the shaken end members, with the choice of their supercell (64 atoms): 41 s on 4 vCPUs (AMD EPYC).", "icet and the learned potential PET-OMat, search for a special quasirandom structure, and its relaxation to start DFT from (64 atoms): 1.7 min on 4 vCPUs (AMD EPYC).", "Together these used 8.4 vCPU-hours.", "Its runs, timed or not, include those on its pure end members."]}}